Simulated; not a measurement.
{"material": "Pm-3m ScRh₃(100) on I4₁/amd Mo₂N(001)", "family": "joints between two conductors", "design": {"substrate": "Mo2N", "film": "ScRh3", "fit": 1}, "method": "One abrupt interface between two stoichiometric slabs in vacuum, at 0 K, with the film strained to the substrate. Indices are on the axes of each space group's standard setting. Each crystal was relaxed beforehand in r²SCAN+rVV10 in VASP. The learned potential PET-MAD ranked its faces and endings, and with D3 chose the arrangement, and but for magnetic metals and some other magnets set the film's thinning and inner displacements and each slab's far face, which DFT holds as they are. r²SCAN+rVV10 in our DFT code (PAW, 480 eV, dipole correction) relaxed up to 6 Å on each side of the interface, and the same atoms of each slab alone, for up to three pairs of endings. The values are those of the pair with the highest work of separation less the cost of its two cuts, which is the potential's less what the bare slabs gain in DFT.", "check_against_measurements": {"summary": "The works were compared with published values for 30 pairs. The 6 pairs of solid elements, whose values rest on estimated surface energies, were 0.27 J/m² off (root mean square), but the 24 of a metal on a carbide, nitride or boride, mostly measured as liquid drops and then raised by 28% (the median by which the solid metals' calculated surface energies exceed their liquids' measured surface tensions), were 1.3 J/m² too high on average, and their differences hardly beat predicting none (1.15 against 1.26 J/m²). The work functions of 41 faces, nearly all of elements, were 0.31 eV off, and 0.11 eV too low on average. Works between other compounds, and the distance, are unchecked. About a fifth of the library was added after this comparison: most of its magnets, ordered alloys and semimetals, every crystal of over 24 atoms, and those with Pr, Nd or a noble gas.", "properties": {"work of separation": {"bar": "missed, with an error in a change of 1.18 J/m², against a bar of 0.45 and 1.44 for predicting no change", "least_change_taken_as_resolved": "1.45 J/m²"}, "contact potential": {"bar": "missed, with an error in a change of 0.41 eV, against a bar of 0.30 and 0.82 for predicting no change", "least_change_taken_as_resolved": "0.45 eV"}}}, "warnings": ["Nothing tests how far the two crystals would react in time, or whether this interface could be grown. Other faces, endings or oxygen contents can give very different values."], "substrate": {"formula": "Mo2N", "space_group": "I4_1/amd", "lattice_lengths_A": [4.255, 4.255, 7.913], "face": "(001)", "cells_in_the_ending": 1, "outer_planes_before_relaxing": "Mo₂N, Mo₂N at 2.1 Å", "on_the_relaxed_bare_face": "each element's outermost atom lies at a depth of 0.0 Å for N and 0.3 Å for Mo", "bare_work_function_eV": 3.76}, "film": {"formula": "ScRh3", "space_group": "Pm-3m", "lattice_lengths_A": [3.891, 3.891, 3.891], "face": "(100)", "cells_in_the_ending": 1, "outer_planes_before_relaxing": "Rh₂, ScRh at 1.9 Å", "on_the_relaxed_bare_face": "each element's outermost atom lies at a depth of 0.0 Å for Rh and 1.9 Å for Sc", "note": "The lattice lengths are the unstrained crystal's, and the bare levels the strained film's.", "bare_work_function_eV": 5.0}, "fit": "5 cells of ScRh₃(100) on 4 of Mo₂N(001), with [02-1] along [100], in 72.4 Å² and 132 atoms; the film is strained by −2.2% and −2.2% in the plane and +2.5% along its normal", "values": {"work_of_separation_J_per_m2": 4.06, "shortest_distance_across_A": 2.18, "contact_potential_eV": 1.24}, "standard_errors": {}, "definitions": {"work_of_separation_J_per_m2": "The energy to part the interface into two relaxed slabs, with the film still strained.", "shortest_distance_across_A": "The shortest distance between an atom of the substrate and one of the film.", "contact_potential_eV": "The film's work function less the substrate's, on the bare faces that join."}, "search": ["the learned potential PET-MAD, with D3's dispersion, relaxed 32 placings of 2 pairs of endings, and has a work of separation of 4.29 J/m² for this one", "Mo₂N ends, before relaxing and in one cell of its face, in Mo₂N, Mo₂N at 2.1 Å", "ScRh₃ ends, before relaxing and in one cell of its face, in Rh₂, ScRh at 1.9 Å"], "other_endings": ["in the same DFT with ScRh₃ ending in ScRh, Rh₂ at 1.9 Å, which ranks 0.45 J/m² behind: contact potential +0.71 eV and work of separation 3.61 J/m², with a bare work function of 4.47 eV for ScRh₃ and Sc–N nearest across (its joined cell's furthest atom, of N, moved 0.34 Å)"], "bonding": "shortest distance across 2.18 Å (Rh–N, the film's atom first); contacts within 1.17 times their covalent radii and 0.7 Å of both atoms' shortest: Rh–N 5.5 per nm² at 2.18–2.42 Å, Rh–Mo 24.9 per nm² at 2.38–2.82 Å", "structure": {"cell_A": [[8.51, 0.0, 0.0], [0.0, 8.51, 0.0], [0.0, 0.0, 35.84]], "symbols": "Mo N Mo Mo N Mo Mo N Mo Mo N Mo Mo N Mo Mo N Mo Mo N Mo Mo N Mo Mo N Mo Mo N Mo Mo N Mo Mo N Mo Mo N Mo Mo N Mo Mo N Mo Mo N Mo Mo N Mo Mo N Mo Mo N Mo Mo N Mo Mo N Mo Mo N Mo Mo N Mo Mo N Mo Sc Rh Rh Rh Sc Rh Rh Rh Sc Rh Rh Rh Sc Rh Rh Rh Sc Rh Rh Rh Sc Rh Rh Rh Sc Rh Rh Rh Sc Rh Rh Rh Sc Rh Rh Rh Sc Rh Rh Rh Sc Rh Rh Rh Sc Rh Rh Rh Sc Rh Rh Rh Sc Rh Rh Rh Sc Rh Rh Rh", "substrate_atoms": 72, "positions_from_the_learned_potential_A": [[2.1, 2.26, 7.11], [8.48, 2.05, 6.81], [4.24, 4.22, 7.16], [2.1, 0.01, 8.87], [2.09, 2.11, 9.11], [4.23, 2.08, 8.98], [8.48, 0.02, 10.91], [2.08, 0.0, 10.99], [2.14, 2.13, 11.18], [8.48, 2.13, 12.82], [0.06, 0.0, 12.98], [2.17, 4.26, 13.08], [2.18, 2.13, 14.96], [0.05, 2.11, 14.92], [4.21, 4.24, 15.11], [2.17, 8.45, 16.85], [2.14, 2.06, 17.07], [4.21, 2.18, 16.89], [2.1, 6.51, 7.11], [8.48, 6.31, 6.81], [4.24, 8.48, 7.16], [2.1, 4.26, 8.87], [2.09, 6.36, 9.11], [4.23, 6.33, 8.98], [8.48, 4.28, 10.91], [2.08, 4.26, 10.99], [2.14, 6.39, 11.18], [0.01, 6.38, 12.78], [0.06, 4.25, 12.99], [2.18, 8.48, 13.06], [2.15, 6.38, 14.78], [0.06, 6.36, 14.81], [4.3, 8.48, 15.13], [2.13, 4.27, 16.81], [2.11, 6.33, 16.84], [4.24, 6.3, 17.17], [6.36, 2.26, 7.11], [4.23, 2.05, 6.81], [8.5, 4.22, 7.16], [6.36, 0.01, 8.87], [6.34, 2.11, 9.11], [8.48, 2.08, 8.98], [4.22, 0.02, 10.91], [6.33, 0.0, 10.99], [6.4, 2.13, 11.18], [4.26, 2.13, 12.77], [4.31, 0.0, 12.99], [6.43, 4.24, 13.06], [6.4, 2.12, 14.8], [4.3, 2.1, 14.8], [0.03, 4.24, 15.11], [6.41, 0.0, 16.8], [6.36, 2.08, 16.87], [8.51, 2.06, 17.04], [6.36, 6.51, 7.11], [4.23, 6.31, 6.81], [8.5, 8.48, 7.16], [6.36, 4.26, 8.87], [6.34, 6.36, 9.11], [8.48, 6.33, 8.98], [4.22, 4.28, 10.91], [6.33, 4.26, 10.99], [6.4, 6.39, 11.18], [4.23, 6.38, 12.86], [4.32, 4.26, 12.99], [6.42, 8.5, 13.08], [6.44, 6.38, 14.92], [4.3, 6.35, 15.01], [8.49, 8.5, 15.09], [6.45, 4.19, 16.85], [6.38, 6.33, 17.02], [8.46, 6.47, 16.9], [2.64, 1.03, 29.03], [1.79, 6.98, 29.0], [3.49, 7.83, 27.05], [0.94, 0.18, 27.05], [2.63, 1.03, 25.07], [1.78, 6.98, 25.08], [3.49, 7.84, 23.08], [0.93, 0.18, 23.09], [2.59, 1.03, 21.15], [1.8, 7.0, 21.07], [3.47, 7.88, 19.09], [0.86, 0.1, 18.99], [4.34, 6.13, 29.03], [3.49, 3.58, 29.0], [5.19, 4.43, 27.05], [2.64, 5.28, 27.05], [4.34, 6.13, 25.07], [3.49, 3.58, 25.08], [5.18, 4.43, 23.09], [2.64, 5.29, 23.09], [4.35, 6.14, 21.12], [3.47, 3.59, 21.07], [5.17, 4.43, 19.03], [2.67, 5.27, 19.13], [7.75, 7.83, 29.03], [6.89, 5.28, 29.0], [0.08, 6.13, 27.05], [6.04, 6.98, 27.05], [7.74, 7.84, 25.07], [6.89, 5.28, 25.08], [0.08, 6.14, 23.08], [6.04, 6.98, 23.1], [7.74, 7.86, 21.15], [6.86, 5.29, 21.07], [0.12, 6.05, 19.26], [6.01, 7.05, 19.02], [0.94, 4.43, 29.03], [0.09, 1.88, 29.0], [1.78, 2.73, 27.05], [7.74, 3.58, 27.05], [0.93, 4.43, 25.07], [0.08, 1.88, 25.08], [1.79, 2.72, 23.1], [7.74, 3.58, 23.1], [0.93, 4.39, 21.2], [0.11, 1.88, 21.05], [1.79, 2.71, 19.01], [7.75, 3.64, 19.05], [6.04, 2.73, 29.03], [5.19, 0.18, 29.0], [6.89, 1.03, 27.05], [4.34, 1.88, 27.05], [6.04, 2.73, 25.07], [5.19, 0.18, 25.08], [6.89, 1.03, 23.09], [4.34, 1.88, 23.07], [6.08, 2.75, 21.16], [5.21, 0.12, 21.08], [6.89, 1.07, 19.11], [4.37, 1.86, 19.27]], "relaxed_positions_A": [[2.1, 2.26, 7.11], [8.48, 2.05, 6.81], [4.24, 4.22, 7.16], [2.1, 0.01, 8.87], [2.09, 2.11, 9.11], [4.23, 2.08, 8.98], [8.48, 0.02, 10.91], [2.08, 0.0, 10.99], [2.14, 2.13, 11.18], [8.52, 2.12, 12.84], [0.01, 0.0, 13.0], [2.14, 4.25, 13.08], [2.14, 2.13, 14.9], [0.01, 2.13, 14.93], [4.24, 4.25, 15.14], [2.12, 8.51, 16.89], [2.15, 2.15, 17.01], [4.28, 2.13, 16.94], [2.1, 6.51, 7.11], [8.48, 6.31, 6.81], [4.24, 8.48, 7.16], [2.1, 4.26, 8.87], [2.09, 6.36, 9.11], [4.23, 6.33, 8.98], [8.48, 4.28, 10.91], [2.08, 4.26, 10.99], [2.14, 6.39, 11.18], [-0.0, 6.38, 12.81], [0.01, 4.25, 13.0], [2.15, 8.51, 13.08], [2.13, 6.38, 14.83], [0.01, 6.38, 14.85], [4.3, 8.51, 15.15], [2.14, 4.26, 16.84], [2.13, 6.39, 16.91], [4.24, 6.36, 17.12], [6.36, 2.26, 7.11], [4.23, 2.05, 6.81], [8.5, 4.22, 7.16], [6.36, 0.01, 8.87], [6.34, 2.11, 9.11], [8.48, 2.08, 8.98], [4.22, 0.02, 10.91], [6.33, 0.0, 10.99], [6.4, 2.13, 11.18], [4.25, 2.13, 12.8], [4.27, 0.0, 13.01], [6.39, 4.27, 13.08], [6.39, 2.13, 14.9], [4.26, 2.13, 14.83], [0.04, 4.27, 15.13], [6.41, -0.02, 16.83], [6.38, 2.11, 17.01], [8.5, 2.1, 17.02], [6.36, 6.51, 7.11], [4.23, 6.31, 6.81], [8.5, 8.48, 7.16], [6.36, 4.26, 8.87], [6.34, 6.36, 9.11], [8.48, 6.33, 8.98], [4.22, 4.28, 10.91], [6.33, 4.26, 10.99], [6.4, 6.39, 11.18], [4.26, 6.38, 12.89], [4.27, 4.24, 13.01], [6.39, 8.5, 13.08], [6.4, 6.38, 14.84], [4.27, 6.38, 15.02], [8.5, 8.5, 15.12], [6.41, 4.27, 16.9], [6.4, 6.38, 16.95], [8.53, 6.41, 16.97], [2.54, 1.2, 29.04], [1.69, 7.15, 29.02], [3.39, 8.0, 27.07], [0.84, 0.34, 27.07], [2.53, 1.2, 25.08], [1.68, 7.15, 25.1], [3.39, 8.0, 23.11], [0.83, 0.34, 23.12], [2.47, 1.19, 21.15], [1.7, 7.18, 21.11], [3.4, 8.04, 19.1], [0.76, 0.25, 19.01], [4.24, 6.3, 29.04], [3.39, 3.75, 29.02], [5.09, 4.6, 27.07], [2.54, 5.45, 27.07], [4.24, 6.3, 25.08], [3.39, 3.75, 25.1], [5.08, 4.6, 23.11], [2.53, 5.46, 23.11], [4.25, 6.3, 21.12], [3.38, 3.78, 21.12], [5.06, 4.57, 19.07], [2.55, 5.45, 19.1], [7.65, 8.0, 29.04], [6.79, 5.45, 29.02], [-0.02, 6.3, 27.07], [5.94, 7.15, 27.07], [7.64, 8.01, 25.08], [6.79, 5.45, 25.1], [-0.02, 6.3, 23.08], [5.94, 7.15, 23.11], [7.61, 8.06, 21.16], [6.76, 5.44, 21.1], [0.0, 6.27, 19.35], [5.94, 7.15, 19.04], [0.84, 4.6, 29.04], [-0.01, 2.05, 29.02], [1.68, 2.9, 27.07], [7.64, 3.75, 27.07], [0.83, 4.6, 25.08], [-0.02, 2.05, 25.1], [1.69, 2.9, 23.12], [7.64, 3.75, 23.12], [0.86, 4.53, 21.18], [-0.02, 2.04, 21.08], [1.68, 2.82, 19.03], [7.71, 3.82, 19.06], [5.94, 2.9, 29.04], [5.09, 0.34, 29.02], [6.79, 1.2, 27.07], [4.24, 2.05, 27.07], [5.94, 2.9, 25.08], [5.09, 0.34, 25.1], [6.79, 1.19, 23.12], [4.24, 2.04, 23.07], [5.99, 2.91, 21.16], [5.1, 0.31, 21.11], [6.77, 1.27, 19.06], [4.24, 2.05, 19.34]], "largest_force_eV_per_A": 0.072}, "run_times": ["structure search with the learned potential PET-MAD and D3 (132 atoms): 207 s on 16 vCPUs (AMD EPYC).", "r²SCAN+rVV10 relaxation of a slab in our DFT code, 5 runs (60 to 132 atoms): 35 to 851 s each on 16 vCPUs (AMD EPYC, Intel Xeon).", "r²SCAN+rVV10 single point of a slab in our DFT code, 5 runs (60 to 132 atoms): 22 to 246 s each on 16 vCPUs (AMD EPYC)."]}